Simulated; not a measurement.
{"formula": "CdIn2GeAs4", "space_group": "I-42m", "property": "point defect", "of": {"defect": "Mg on In's site"}, "method": {"name": "r²SCAN+rVV10 supercell at one k-point, searched from several starting structures in PBEsol, corrected for its size, and set against HSE06's band edges", "program": "VASP 6.6.1, with our DFT code for the band edges and the permittivity, and pydefect 0.10.1 for the correction", "known_error": "Twenty-four acceptors' levels were 0.26 eV from measured ones on average, and mostly too deep; formation energies were 0.5 eV off for Schottky and Frenkel pairs, nearly all in halides, and a like calculation of neutral oxygen vacancies was 0.8 eV off."}, "notes": ["Only the nearest neighbours are listed, so longer bonds may be left out."], "caution": "Some of these results are doubtful; see the notes after them.", "values": {"host_band_gap_eV": 0.47, "stable_charges": [0, -1], "transition_levels": [{"charges": "0/-1", "above_valence_band_eV": 0.02, "below_conduction_band_eV": 0.45, "kind": "shallow acceptor"}], "formation_energy_with_fermi_level_at_valence_band_top_eV": {"0": 0.7, "-1": 0.72}, "formation_energy_with_fermi_level_in_mid_gap_eV": 0.49, "growth_for_these_energies": {"favours_the_defect": "most", "chemical_potentials_from_elements_at_0_K_eV": {"Mg": -1.26, "In": -0.66}, "in_equilibrium_with": ["the phases into which the crystal would decompose, in its place", "solid CdGeAs₂ from the Materials Project", "solid Mg₃As₂ from the Materials Project", "solid MgAs₄ from the Materials Project"]}}, "structure": {"cell": {"a": 6.024, "c": 11.69}, "sites": [["Cd", "2a", 0, 0, 0], ["In", "4d", 0, 0.5, 0.25], ["Ge", "2b", 0, 0, 0.5], ["As", "8i", 0.235, 0.235, 0.3811]], "relaxed_in": "r²SCAN+rVV10", "starting_structure": "a calculated one from the Alexandria database"}, "ground_state": {"method": "r²SCAN+rVV10", "program": "our DFT code", "energy_above_hull_meV_per_atom": 6, "magnetic_order": "none"}, "notes_on_the_results": {"notes": ["Charges from +1 to −1 were calculated, in a supercell of 48 atoms whose images lie 11.2 Å apart. There, at one mean-value k-point, away from Γ, VASP relaxed six defect structures with PBEsol, and then, with r²SCAN+rVV10, the best at each charge that the defect held. A relaxation stops, often at its first step in the second functional, once it is predicted to gain under 4 meV more in the first or 8 meV in the second, and that gain is counted. One that runs out of steps may have up to 50 meV left. The size correction (after Kumagai and Oba) uses a static permittivity of 15.4 to 15.5 by axis, from our DFT code's perturbation theory with r²SCAN. That functional gives this crystal a direct gap of only 0.16 eV, so the permittivity is a rough one, from a coarse k-mesh that avoids the points of high symmetry.", "Aligned by the mean electrostatic potential, HSE06's valence-band top lies 0.14 eV below r²SCAN+rVV10's, and its conduction-band bottom 0.18 eV above r²SCAN+rVV10's, whose gap is 0.14 eV with the supercell's settings. Unless it is said below, a deep level stays put while those edges move, so its depth changes by that edge's shift.", "The level (0/−1) is shallow: no deeper state of its hole was found by a search that began in PBEsol, and a hydrogen-like model with a calculated band mass of 0.37 free-electron masses binds it by roughly 0.021 eV.", "At a charge of −1, it has 4 As at 2.56 Å, where In had 4 As at 2.63 Å.", "These energies put the crystal 6 meV per atom above its competing phases of other formulas, which is within the functional's error, so it is taken as level with them, which narrows the chemical potentials' range or fixes them.", "The remaining notes are on the crystal's structure and ground state.", "In r²SCAN+rVV10, a gap as narrow as this crystal's is often half the real one, or less."]}, "run_times": {"this_property": ["Our DFT code, r²SCAN single point, 2 runs (8 atoms): 11 s (75 k-points) and 14 s (200 k-points) on 4 vCPUs (AMD EPYC).", "Our DFT code, r²SCAN single point with band energies, 5 runs (8 atoms, 5×5×5 k-mesh): from 8 s (bands at 4 k-points) to 22 s (bands at 70 k-points) on 4 vCPUs (AMD EPYC), summing to 64 s.", "Our DFT code, HSE06 single point (8 atoms, 75 k-points): 41 s on 16 vCPUs (AMD EPYC).", "Our DFT code, HSE06 single point with band energies (8 atoms, 75 k-points, bands at 3 k-points): 69 s on 16 vCPUs (AMD EPYC).", "Our DFT code, r²SCAN DFPT permittivity and Born charges with their ground state (8 atoms, 75 k-points): 11 min on 4 vCPUs (AMD EPYC).", "Our DFT code, r²SCAN DFPT Γ-point phonons with their ground state (8 atoms, 75 k-points): 10 min on 16 vCPUs (AMD EPYC).", "pydefect, finite-size charge corrections, 5 runs: 2 s each on 4 vCPUs, summing to 10 s.", "Its runs, timed or not, include those on the perfect crystal, and any on an element, but not those behind its hull of competing phases."]}}